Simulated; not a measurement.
{"formula": "BaAg2GaAl", "space_group": "Imm2", "property": "relaxed structure and formation energy", "method": {"name": "r²SCAN", "program": "dft", "known_error": "On alloys and other crystals with few anions or none in our tests, it missed measured formation enthalpies by 0.05 eV per atom and volumes by 1.5% on average. Its competing phases and elements may have used any of our builds. Put on one zero, their energies agreed within 0.13 meV per atom in nine of ten, but about one magnetic run in fifty ended in another state."}, "notes": ["A learned potential took the relaxation's first steps, and DFT finished it. No distortion of lower symmetry was looked for, except any that an order of spins or orbitals brings, so the crystal may be unstable against one.", "The hull is built from a list of measured and predicted phases of these elements, in the same method. Most of those were relaxed by a learned potential and then loosely by DFT, which in a few left the potential's cell as it was.", "In our tests the cohesive energies of 22 transition metals missed by 0.4 eV per atom on average, and a compound carries its elements' errors in proportion.", "The states at the Fermi level are averaged over about 0.1 eV.", "A label such as Ag1 counts that element's sites, in the structure's order.", "The formation energy is relative to bcc Ba, fcc Ag, α-Ga and fcc Al.", "Our list of phases has no other structure of this formula, so none was compared."], "values": {"formation_energy_eV_per_atom": -0.295, "energy_above_hull_meV_per_atom": 56, "cohesive_energy_eV_per_atom": 3.14, "band_gap_eV": 0.0, "states_at_fermi_level_per_eV_per_atom": 0.33, "unenhanced_sommerfeld_coefficient_mJ_per_K2_per_mol_of_atoms": 0.79, "density_g_per_cm3": 6.32, "volume_Å3_per_atom": 23.63, "magnetic_order": "none", "dimensions_of_bonding": 3, "is_polar": true, "nearest_neighbours_Å": {"Ag–Ga": 2.63, "Ga–Al": 2.66, "Ba–Ag": 3.48}, "neighbours": {"Ba": "8 Ag (2 at 3.48, 4 at 3.53 and 2 at 3.72 Å), 4 Ga at 3.56 Å and 4 Al at 3.60 Å", "Ag1": "1 Ga at 2.72 Å, 2 Al at 2.75 Å, 2 Ag at 2.79 Å and 4 Ba at 3.53 Å", "Ag2": "2 Ga at 2.63 Å, 2 Ag at 2.79 Å, 4 Al at 3.27 Å and 4 Ba (2 at 3.48 and 2 at 3.72 Å)", "Ga": "3 Ag (2 at 2.63 and 1 at 2.72 Å), 2 Al at 2.66 Å and 4 Ba at 3.56 Å", "Al": "2 Ga at 2.66 Å, 6 Ag (2 at 2.75 and 4 at 3.27 Å) and 4 Ba at 3.60 Å [distorted cuboctahedron]"}, "lowest_mixture_of_other_formulas": [{"formula": "BaAg3Al2", "space_group": "Cmcm", "share_of_atoms": 0.6, "formation_energy_eV_per_atom": -0.292, "structure_is_from": "OQMD"}, {"formula": "BaGa2", "space_group": "P6/mmm", "share_of_atoms": 0.171, "formation_energy_eV_per_atom": -0.577, "structure_is_from": "the Materials Project"}, {"formula": "BaAgGa3", "space_group": "Cmcm", "share_of_atoms": 0.143, "formation_energy_eV_per_atom": -0.433, "structure_is_by_analogy": true}, {"formula": "BaAg5", "space_group": "P6/mmm", "share_of_atoms": 0.086, "formation_energy_eV_per_atom": -0.164, "structure_is_from": "the Materials Project"}], "energy_above_that_mixture_meV_per_atom": 56}, "structure": {"cell": {"a": 4.587, "b": 4.664, "c": 11.045}, "sites": [["Ba", "2a", 0, 0, 0], ["Ag", "2a", 0, 0, 0.3804], ["Ag", "2b", 0, 0.5, 0.7372], ["Ga", "2a", 0, 0, 0.6271], ["Al", "2b", 0, 0.5, 0.2487]], "relaxed_in": "r²SCAN", "before_relaxation": {"source": "a calculated one from the Alexandria database", "space_group": "Imm2", "cell": {"a": 4.646, "b": 4.662, "c": 11.175}, "sites": [["Ba", "2a", 0, 0, 0], ["Ag", "2a", 0, 0, 0.38], ["Ag", "2b", 0, 0.5, 0.7367], ["Ga", "2a", 0, 0, 0.6246], ["Al", "2b", 0, 0.5, 0.2491]]}}, "notes_on_the_results": {"notes": ["No lower state came from starting with parallel spins."]}, "run_times": {"relaxation_and_ground_state": ["The learned potential PET-MAD, first guess at the structure, which DFT may not use (5 atoms): 11 s on 4 vCPUs (Intel Xeon).", "r²SCAN single point, 5 runs (5 atoms): from 7 s (75 k-points, spin-polarised) to 22 s (864 k-points) on 4 vCPUs (AMD EPYC), summing to 65 s.", "r²SCAN relaxation (5 atoms, 320 k-points, 6 steps): 20 s on 4 vCPUs (AMD EPYC).", "r²SCAN relaxation (5 atoms, 864 k-points, 4 steps): 13 s on 16 vCPUs (AMD EPYC).", "r²SCAN single point with band energies (5 atoms, 432 k-points, bands at 296 k-points): 43 s on 4 vCPUs (AMD EPYC).", "Together these used 13 vCPU-minutes."]}}